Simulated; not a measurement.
{"subject": "β-Ga₂O₃ with Al on 1.67% of the Ga sites (6.3×10²⁰ cm⁻³)", "series": ["Dopants on 1.67% of the Ga sites of β-Ga₂O₃ (6.3×10²⁰ cm⁻³)", "Al on Ga in β-Ga₂O₃"], "host": {"name": "β-Ga₂O₃", "space_group": "C2/m", "conventional_vectors_ang": {"a": [12.256, 0.0, 0.005], "b": [0.0, 3.04, 0.0], "c": [-1.389, 0.0, 5.641]}, "about": "Its lattice was relaxed beforehand in our DFT code, with r²SCAN.", "conduction_edge_at": "Γ", "valence_edge_at": "a point 0.70 Å⁻¹ from Γ"}, "cell": {"about": "One neutral dopant in a periodic cell with the undoped lattice, so the dopants form an ordered array, all of them substitutional, with no pairs, clusters or compensating defects. It doesn't show whether so much can be dissolved, or how much of it would be active in a real sample. In particular, one neutral dopant can't form a negative DX centre by taking another's electron.", "formula": "Ga59O90Al", "nearest_dopants_apart_ang": 12.1, "vectors_ang": [[7.517, 7.599, -5.638], [7.517, -7.599, -5.638], [-10.868, 0.0, -5.646]]}, "structure": {"method": "r²SCAN in VASP 6.6.1 (our patched build), on a k-mesh of 3×3×3, through Γ, with our own optimiser. PBEsol first relaxed 12 starts with no symmetry in a cell of 60 atoms: the dopant on each of the 2 distinct sites, and on the best one or two, with its neighbours moved out or in, with a bond broken in either of two ways, and shaken. r²SCAN then relaxed the lowest few there, each with the symmetry that it nearly had, and the best once more with no symmetry and a bond stretched. The lowest, and up to three others that might be lower at this concentration, were then relaxed in this cell. A form with less symmetry is taken only if it's lower by about 0.03 eV. In r²SCAN, a dopant whose valence differs from the replaced atom's began with a moment, and unless one is given lost it, or was lower without it. A hybrid's own relaxation, which wasn't run, might trap a carrier that this leaves free.", "site": "Ga 4i, beside 6 O", "point_group": "m", "keeps_the_site's_symmetry": true, "dopant's_move_ang": 0.02, "bonds_ang": ["O 1.877", "O 1.884", "O 1.884", "O 1.947", "O 2.000", "O 2.000"], "the_replaced_atom's_bonds_ang": ["O 1.938", "O 1.945", "O 1.945", "O 2.012", "O 2.073", "O 2.073"], "atoms_near_the_dopant_ang": ["Al 0.000 0.000 0.000", "O 1.848 0.000 0.332", "O -0.333 1.454 1.151", "O -0.333 -1.454 1.151", "O -1.840 0.000 -0.639", "O 0.175 -1.464 -1.351", "O 0.175 1.465 -1.351", "Ga -0.003 3.020 0.035", "Ga -0.003 -3.020 0.035", "Ga -1.714 -1.514 -2.057", "Ga -1.714 1.514 -2.057", "Ga -3.203 0.000 0.639", "Ga 0.104 1.510 2.935", "Ga 0.104 -1.510 2.935", "Ga 2.877 -1.504 0.631", "Ga 2.877 1.504 0.631", "Ga 1.492 -1.514 -2.679", "Ga 1.492 1.514 -2.679", "O 1.107 0.000 3.258", "O 2.505 0.000 -2.411", "O -1.364 0.000 -3.222", "O 1.902 3.039 0.353", "O 1.902 -3.039 0.353", "O -1.883 3.029 -0.663", "O -1.883 -3.029 -0.663", "O -2.749 0.000 2.418"], "other_forms": [{"energy_over_it_eV": 0.06, "site": "Ga 4i, beside 4 O", "point_group": "m", "keeps_the_site's_symmetry": true, "dopant's_move_ang": 0.01, "bonds_ang": ["O 1.764", "O 1.764", "O 1.766", "O 1.799"]}], "notes": ["Another site or form lies close, and the other methods might prefer it."]}, "lattice_strain": {"method": "r²SCAN in VASP 6.6.1 (our patched build): the doped cell's stress, less the undoped cell's and corrected for the plane waves' cutoff and the forces left on its atoms, over the host's stiffness. This is the strain that would free the cell, to first order, averaged over the dopant's orientations. It includes the free carriers' own effect. The bands below are at the undoped lattice, and the gap's further change is the undoped host's under this strain, in r²SCAN.", "known_error": "Against measured lattices, for 17 dopants in Si, Ge, diamond, GaAs, GaSb and two oxides, the median error in the strain over the dopants' density was 0.25 Å³, or 9%, with every sign right, which passed our check. In those oxides, Nb's in SrTiO₃ was 1% too large, and Sn's in In₂O₃ 37% too small. It has no layered host.", "mean_linear_strain_percent": -0.076, "by_axis_percent": {"along a": -0.078, "along b": -0.093, "normal to a and b": -0.059}, "linear_strain_over_the_dopants'_density_ang3": -1.2, "gap's_further_change_eV": 0.018}, "bands": {"method": "Each method is a self-consistent run in VASP 6.6.1 (our patched build) on the structure above, with a Gaussian smearing of 0.08 eV and no spin–orbit coupling. Our own script unfolds its orbitals by projecting them on the host's Bloch states. A doped cell's band edge is where most of the weight of the host's edge state has gone, so the dopant's own states may lie in the gap beyond it. Where the dopant splits degenerate states, an edge or valley is the mean of those that fold onto one k-point of the cell. Changes are from the same cell with no dopant, and an edge's own shift is against the mean potential at the cores of the host's atoms beyond the dopant's neighbours. A share on an atom is that of the weight within all the atoms' spheres. Carriers count as free where over half of their orbital (or 35%, if that gives a whole number of them) lies on the host's few states nearest the edge, or nearly all on its nearest dozen, and the edge itself holds some. Two filled orbitals that share one such state evenly count as one. The plane waves reach 430 eV, with the PAW files Al_GW, Ga_d_GW and O_GW. The array folds host states near the conduction edge onto each other, and the dopant's self-consistent potential mixes them. The scattering potential is the root-mean-square matrix element between those that first become nearly level, about 0.92 eV from the edge and 0.56 Å⁻¹ apart, times the cell's volume. Where a second band is nearly level at the same wavevector, the mean includes the element with it too, which may be zero by symmetry. In the Born approximation the rate of scattering between them goes as its square. It isn't a mobility, and says nothing of scattering between other states. It's left out where the dopant mixes them strongly with further levels.", "known_error": "For 11 isovalent dopants in tetrahedral hosts and In₂O₃, HSE06's change of gap, with the lattice free, always had the measured sign, and a median error of 0.02 eV, or 18% (15 to 34% in the meta-GGAs). It missed our check on the differences between one host's dopants. In our tests on F in ZnO and Al in Si, a cutoff of 620 eV with finer grids moved the meta-GGAs' change of gap, Fermi level and mass by at most 1%. For Al in 54 atoms of Si, a finer k-mesh moved HSE06's by 3%, 1% and under 1%. The array's shape matters. For 147 dopants in two shapes of cell, scaled to one concentration, r²SCAN's change of gap differed by a median of 0.012 eV (28% of it), and for one in ten by over 0.04 eV, or more than its own size. ", "r²SCAN, a meta-GGA": {"k_mesh": "3×3×3, through Γ", "spin": "It was run without spin.", "outcome": "It gives no free carriers.", "undoped_gap_eV": 2.964, "gap_change_eV": 0.01, "conduction_edge": {"shift_eV": 0.016, "weight_kept_percent": 100, "on_the_dopant_percent": 0.4}, "valence_edge": {"shift_eV": 0.006, "weight_kept_percent": 100, "on_the_dopant_percent": 0.0}, "gap_between_the_cell's_filled_and_empty_bands_at_the_k_points_run_eV": 2.972, "conduction_band_at_the_level_that_one_electron_for_each_dopant_would_reach": {"slope_over_the_undoped_band's": 0.99, "with_only_the_seven_nearest_put_down_to_the_array": 0.99, "with_the_array's_own_slowing": 0.99, "weight_kept_percent": 100, "on_the_dopant_percent": 0.3, "on_the_replaced_atom_when_undoped_percent": 0.9}, "scattering_potential_for_electrons_eV_ang3": 33.0}, "TASK, a meta-GGA made for band gaps": {"k_mesh": "3×3×3, through Γ", "spin": "It was run without spin.", "outcome": "It gives no free carriers.", "undoped_gap_eV": 4.06, "gap_change_eV": 0.01, "conduction_edge": {"shift_eV": 0.017, "weight_kept_percent": 100, "on_the_dopant_percent": 0.3}, "valence_edge": {"shift_eV": 0.007, "weight_kept_percent": 100, "on_the_dopant_percent": 0.0}, "gap_between_the_cell's_filled_and_empty_bands_at_the_k_points_run_eV": 4.068, "conduction_band_at_the_level_that_one_electron_for_each_dopant_would_reach": {"slope_over_the_undoped_band's": 0.99, "with_only_the_seven_nearest_put_down_to_the_array": 0.99, "with_the_array's_own_slowing": 0.99, "weight_kept_percent": 100, "on_the_dopant_percent": 0.2, "on_the_replaced_atom_when_undoped_percent": 0.9}, "scattering_potential_for_electrons_eV_ang3": 37.0}, "LAK, a meta-GGA made for gaps and bonding": {"k_mesh": "3×3×3, through Γ", "spin": "It was run without spin.", "outcome": "It gives no free carriers.", "undoped_gap_eV": 3.245, "gap_change_eV": 0.008, "conduction_edge": {"shift_eV": 0.015, "weight_kept_percent": 100, "on_the_dopant_percent": 0.4}, "valence_edge": {"shift_eV": 0.007, "weight_kept_percent": 100, "on_the_dopant_percent": 0.0}, "gap_between_the_cell's_filled_and_empty_bands_at_the_k_points_run_eV": 3.25, "conduction_band_at_the_level_that_one_electron_for_each_dopant_would_reach": {"slope_over_the_undoped_band's": 0.99, "with_only_the_seven_nearest_put_down_to_the_array": 0.99, "with_the_array's_own_slowing": 0.99, "weight_kept_percent": 100, "on_the_dopant_percent": 0.3, "on_the_replaced_atom_when_undoped_percent": 0.9}, "scattering_potential_for_electrons_eV_ang3": 33.0}, "no_result": {"HSE06": "It wasn't run in this cell."}, "agreement": "The methods agree on the number of free carriers. At the undoped lattice the gap changes by no more than 0.01 eV in r²SCAN and LAK, and widens in TASK."}, "run_times": ["PBEsol relaxation of a doped cell in VASP, 12 runs (60 atoms): 148 to 649 s each on 8 vCPUs (AMD EPYC, Intel Xeon).", "r²SCAN relaxation of a doped cell in VASP, 5 runs (60 to 150 atoms): 1,449 to 6,433 s each on 32 vCPUs (AMD EPYC).", "r²SCAN bands of the doped cell in VASP (150 atoms): 3,917 s on 32 vCPUs (AMD EPYC).", "r²SCAN bands of the undoped cell in VASP (150 atoms): 3,555 s on 32 vCPUs (AMD EPYC).", "TASK bands of the doped cell in VASP (150 atoms): 4,147 s on 32 vCPUs (AMD EPYC).", "TASK bands of the undoped cell in VASP (150 atoms): 3,076 s on 32 vCPUs (Intel Xeon).", "LAK bands of the doped cell in VASP (150 atoms): 4,159 s on 32 vCPUs (AMD EPYC).", "LAK bands of the undoped cell in VASP (150 atoms): 3,774 s on 32 vCPUs (AMD EPYC).", "r²SCAN stress of the doped cell in VASP (150 atoms): 4,981 s on 32 vCPUs (AMD EPYC).", "r²SCAN stress of the undoped cell in VASP (150 atoms): 4,655 s on 32 vCPUs (AMD EPYC)."]}